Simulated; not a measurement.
{"formula": "Ni2CoS4", "space_group": "Fd-3m", "property": "Bader charges", "method": {"name": "r²SCAN, with Bader's analysis of the density", "program": "our DFT code", "known_error": "In our tests on over 100 crystals, our DFT code's and VASP's mean charges of an element differed by 0.01 e in the median, and by about 0.3 e at most, in perchlorates, where our DFT code's match a calculation with all the electrons."}, "notes": ["A Bader charge is not an oxidation state: in a salt it's usually smaller, and in an alloy it also counts how the atoms share the space.", "Our own script averages the atoms' charges, and gives any maximum of the density on a bond between two like atoms of a non-metal or metalloid to those atoms.", "Electrons between the atoms, as in an electride, count as an atom's unless the density has a maximum there.", "The remaining notes are on the crystal's structure and ground state.", "A real form can lie above another if it is made at high pressure or temperature. DFT can also misrank two forms, as r²SCAN puts rutile above anatase, and hcp Co above bcc.", "Without a U, r²SCAN can turn an insulating sulfide or selenide with moments into a metal, as r²SCAN did GaV₄S₈ in our tests, though most such metals had no gap in HSE06 either.", "r²SCAN can give a metal moments that are too large, or that the real one lacks, and can choose the wrong order."], "caution": "The crystal's structure or ground state is in some doubt; see the notes after the results.", "values": {"mean_charges_e": {"Ni": 0.77, "Co": 0.81, "S": -0.59}, "mean_basin_volumes_Å3": {"Ni": 9.4, "Co": 12.2, "S": 19.1}}, "structure": {"origin_choice": 2, "cell": {"a": 9.505}, "sites": [["Ni", "16c", 0, 0, 0], ["Co", "8b", 0.375, 0.375, 0.375], ["S", "32e", 0.242, 0.242, 0.242]], "relaxed_in": "r²SCAN", "starting_structure": "a calculated one from the Materials Project"}, "ground_state": {"method": "r²SCAN", "program": "our DFT code", "energy_above_hull_meV_per_atom": 38, "magnetic_order": "ferrimagnetic"}, "notes_on_the_results": {"notes": ["The remaining notes are on the crystal's structure and ground state.", "The crystal lies 38 meV per atom above another structure of this formula, one from the Materials Project in space group Imma."]}, "run_times": {"this_property": ["Our DFT code, r²SCAN single point with Bader charges (14 atoms, 432 k-points, spin-polarised): 39 s on 4 vCPUs (AMD EPYC)."]}}